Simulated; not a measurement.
{"formula": "Sc2Pd6B", "space_group": "R-3m", "property": "relaxed structure and formation energy", "method": {"name": "r²SCAN", "program": "dft", "known_error": "On alloys and other crystals with few anions or none in our tests, it missed measured formation enthalpies by 0.05 eV per atom and volumes by 1.5% on average. Its competing phases and elements may have used any of our builds. Put on one zero, their energies agreed within 0.13 meV per atom in nine of ten, but about one magnetic run in fifty ended in another state."}, "notes": ["A learned potential took the relaxation's first steps, and DFT finished it. No distortion of lower symmetry was looked for, except any that an order of spins or orbitals brings, so the crystal may be unstable against one.", "The hull is built from a list of measured and predicted phases of these elements, in the same method. Most of those were relaxed by a learned potential and then loosely by DFT, which in a few left the potential's cell as it was.", "In our tests the cohesive energies of 22 transition metals missed by 0.4 eV per atom on average, and a compound carries its elements' errors in proportion.", "The states at the Fermi level are averaged over about 0.1 eV."], "structure": {"cell": {"a": 5.66, "c": 14.577}, "sites": [["Sc", "6c", 0, 0, 0.2523], ["Pd", "18h", 0.1638, 0.8362, 0.5795], ["B", "3a", 0, 0, 0]], "relaxed_in": "r²SCAN", "before_relaxation": {"source": "a calculated one from the Alexandria database", "space_group": "R-3m", "cell": {"a": 5.705, "c": 14.727}, "sites": [["Sc", "6c", 0, 0, 0.2528], ["Pd", "18h", 0.164, 0.836, 0.5793], ["B", "3a", 0, 0, 0]]}}, "values": {"formation_energy_eV_per_atom": -0.807, "energy_above_hull_meV_per_atom": 0, "cohesive_energy_eV_per_atom": 5.12, "band_gap_eV": 0.0, "states_at_fermi_level_per_eV_per_atom": 0.35, "unenhanced_sommerfeld_coefficient_mJ_per_K2_per_mol_of_atoms": 0.83, "density_g_per_cm3": 9.11, "volume_Å3_per_atom": 14.98, "magnetic_order": "none", "dimensions_of_bonding": 3, "is_polar": false, "nearest_neighbours_Å": {"Pd–B": 2.09, "Sc–Pd": 2.83}, "neighbours": {"Sc": "12 Pd (6 at 2.83 and 6 at 2.93 Å) [cuboctahedron]", "Pd": "1 B at 2.09 Å, 8 Pd at 2.78 to 3.04 Å and 4 Sc (2 at 2.83 and 2 at 2.93 Å)", "B": "6 Pd at 2.09 Å [BPd₆ octahedron, angles 87 to 93°]"}, "lowest_mixture_of_other_formulas": [{"formula": "ScPd3", "space_group": "Pm-3m", "share_of_atoms": 0.762, "formation_energy_eV_per_atom": -0.867, "structure_is_from": "the Materials Project"}, {"formula": "Pd2B", "space_group": "Pnnm", "share_of_atoms": 0.143, "formation_energy_eV_per_atom": -0.277, "structure_is_from": "the Materials Project"}, {"formula": "ScB2", "space_group": "P6/mmm", "share_of_atoms": 0.095, "formation_energy_eV_per_atom": -0.903, "structure_is_from": "the Materials Project"}], "energy_above_that_mixture_meV_per_atom": -21}, "notes_on_the_results": {"notes": ["The formation energy is relative to hcp Sc (ferromagnetic in r²SCAN, unlike the real metal; the moments lower that metal by about 40 meV per Sc atom), fcc Pd (ferromagnetic in r²SCAN, unlike the real metal; the moments lower that metal by about 10 meV per Pd atom) and α-rhombohedral B.", "Another structure of this formula, one from Alexandria in space group Fm-3m, lies 5 meV per atom above the crystal, which counts as a tie, and has nearly the same volume.", "No lower state came from starting with parallel spins."]}, "run_times": {"relaxation_and_ground_state": ["The learned potential PET-MAD, first guess at the structure, which DFT may not use (9 atoms): 11 s on 4 vCPUs (AMD EPYC).", "r²SCAN single point, 5 runs (9 atoms): from 9 s (4×4×4 k-mesh, spin-polarised) to 17 s (9×9×9 k-mesh) on 4 vCPUs (AMD EPYC), summing to 61 s.", "r²SCAN relaxation (9 atoms, 7×7×7 k-mesh, 7 steps): 10 s on 16 vCPUs (AMD EPYC).", "r²SCAN single point with band energies (9 atoms, 7×7×7 k-mesh, bands at 189 k-points): 11 s on 16 vCPUs (AMD EPYC).", "Together these used 10 vCPU-minutes."]}}